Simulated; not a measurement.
{"formula": "IrPd3Sn4", "space_group": "Pm", "property": "Mössbauer parameters", "of": {"nucleus": "119Sn"}, "method": {"name": "r²SCAN", "program": "dft", "known_error": "In our tests its isomer shifts missed 27 measured ones by 0.12 mm/s on average, and its splittings were typically a quarter off, and too large for tin(II)."}, "notes": ["The parameters are for atoms at rest. Velocities are for the γ ray of 23.87 keV. The splitting has the sign of eQVzz, for the excited level's tabulated quadrupole moment Q of −132 mb (Stone, IAEA, INDC(NDS)-0833, 2021). A site's number counts its element's sites in the structure's order.", "The isomer shift is against CaSnO₃ or SnO₂, from the density at the nucleus by a straight line that is fitted to the measured shifts of 27 sites. How well it ranks similar crystals hasn't been tested.", "Spin–orbit coupling is left out, which can move the gradients at and beside Ir and Sn. In our tests it moved some heavy elements' by next to nothing, and Bi's in Bi₂Se₃ by over half."], "values": {"sites": {"Sn1": {"isomer_shift_mm_per_s": 1.88, "quadrupole_splitting_mm_per_s": 1.2, "Vzz_1e21_V_per_m2": -14.0, "asymmetry": 0.45, "Vzz_axis": "towards a neighbouring Ir"}, "Sn2": {"isomer_shift_mm_per_s": 1.81, "quadrupole_splitting_mm_per_s": 0.46, "Vzz_1e21_V_per_m2": -5.47, "asymmetry": 0.24, "Vzz_axis": "at 19° to its shortest bond (to Pd)"}, "Sn3": {"isomer_shift_mm_per_s": 1.73, "quadrupole_splitting_mm_per_s": -1.11, "Vzz_1e21_V_per_m2": 13.0, "asymmetry": 0.45, "Vzz_axis": "at 87° to its shortest bond (to Ir)"}, "Sn4": {"isomer_shift_mm_per_s": 1.82, "quadrupole_splitting_mm_per_s": -0.65, "Vzz_1e21_V_per_m2": 7.88, "asymmetry": 0.13, "Vzz_axis": "towards a neighbouring Pd"}}, "mean_isomer_shift_mm_per_s": 1.81}, "structure": {"cell": {"a": 6.067, "b": 3.893, "c": 6.519, "beta": 90.03}, "sites": [["Ir", "1a", 0, 0, 0], ["Pd", "1a", 0.4962, 0, 0.1142], ["Pd", "1b", 0.014, 0.5, 0.6121], ["Pd", "1b", 0.5138, 0.5, 0.4999], ["Sn", "1a", 0.3115, 0, 0.7199], ["Sn", "1a", 0.8172, 0, 0.3894], ["Sn", "1b", 0.1936, 0.5, 0.2147], ["Sn", "1b", 0.7086, 0.5, 0.8994]], "relaxed_in": "r²SCAN", "starting_structure": "a guess, made by putting other elements into another crystal's structure, and relaxing or resizing it with learned potentials"}, "ground_state": {"method": "r²SCAN", "program": "dft", "energy_above_hull_meV_per_atom": 2, "magnetic_order": "none"}, "notes_on_the_results": {"notes": ["By Löwdin's projections, Sn1's valence shell holds 1.46 s and 2.59 p electrons, of which the p orbital along the axis of Vzz holds 0.94 electrons, and the two across it 0.83 each on average; Sn3's valence shell holds 1.41 s and 2.61 p electrons, of which the p orbital along the axis of Vzz holds 0.81 electrons, and the two across it 0.90 each on average; Sn4's valence shell holds 1.45 s and 2.59 p electrons, of which the p orbital along the axis of Vzz holds 0.81 electrons, and the two across it 0.89 each on average. These counts move charge from anions to cations, so they compare only between sites with like neighbours, and to about 0.03 electron. In our tests an imbalance of under 0.2 electron followed the gradient poorly. In a few test crystals an s electron was worth about +3.6 mm/s of shift, and a p electron −0.4."]}, "run_times": {"this_property": ["r²SCAN single point with electric field gradients, 2 runs (8 atoms): 32 s (1,176 k-points) and 83 s (2,520 k-points) on 16 vCPUs (AMD EPYC).", "r²SCAN single point (8 atoms, 560 k-points): 28 s on 16 vCPUs (AMD EPYC).", "Together these used 38 vCPU-minutes."]}}